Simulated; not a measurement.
{"formula": "TlAcSe2", "space_group": "R-3m", "property": "refractive index and optical absorption", "method": {"name": "r²SCAN+rVV10 by independent particles, moved to HSE06's gap, without excitons, local fields, phonons or spin–orbit coupling", "program": "dft", "known_error": "In our tests on 54 crystals with direct gaps over 1.2 eV, it missed the refractive index measured below the gap by 3% on average, while Abbe numbers were about a quarter too high, and absorption near the edge was often only half the measured."}, "notes": ["If p, d or f levels of Tl form a band edge, spin–orbit coupling mixes them, which can shrink the spread between polarisations.", "The onsets share the error of HSE06's gap. In our tests on 56 compounds of Tl, Pb or Bi, HSE06 without spin–orbit coupling missed the measured gap by 0.5 eV on average, and was usually too wide.", "Coordinates of k are in the reciprocal axes of the conventional cell.", "The remaining notes are on the crystal's structure and ground state.", "The gap in r²SCAN+rVV10 is typically 20 to 30% too narrow, by our tests."], "caution": "Some of these results are doubtful; see the notes after them.", "values": {"refractive_index_at_long_wavelengths": 2.59, "electronic_permittivity": 6.73, "refractive_index_at_589_nm": 2.82, "refractive_index_at_589_nm_by_polarisation": {"across c": 2.83, "along c": 2.81}, "birefringence_at_long_wavelengths": 0.014, "birefringence_at_589_nm": 0.014, "abbe_number": null, "onset_of_direct_absorption_at_1_per_μm_eV": 2.95, "onset_above_band_gap_eV": 0.54, "onset_of_direct_absorption_at_10_per_μm_eV": 3.63, "direct_absorption_at_589_nm_per_μm": 0, "efficiency_of_an_ideal_solar_cell_0.5_μm_thick_by_direct_absorption_percent": 7.4}, "structure": {"cell": {"a": 4.541, "c": 22.724}, "sites": [["Tl", "3a", 0, 0, 0], ["Ac", "3b", 0, 0, 0.5], ["Se", "6c", 0, 0, 0.2406]], "relaxed_in": "r²SCAN+rVV10", "starting_structure": "a calculated one from the Alexandria database"}, "ground_state": {"method": "r²SCAN+rVV10", "program": "dft", "energy_above_hull_meV_per_atom": 30, "magnetic_order": "none"}, "notes_on_the_results": {"notes": ["Every transition is moved up by 0.22 eV, which makes the least direct gap 2.41 eV, as in HSE06. That is also its band gap.", "The transition across r²SCAN+rVV10's least direct gap, at the zone-boundary point k = (0, 0, 1.5), is allowed: its Kane energy 2|p|²/m is 1.60 eV, as a mean over polarisations (0.00 across c and 4.8 along c).", "Direct absorption that is under 1 per μm, but can still matter in a thick piece, begins at the least direct gap of 2.41 eV.", "Some polarisation reaches 1 per μm at 2.53 eV, and at 3.03 eV all of them do, a spread of 0.50 eV. By axis, it is first reached at 3.03 eV across c and 2.53 eV along c.", "Up to 9 eV, the mean ε₂, smoothed by 0.1 eV, has a peak of 16 at 4.8 eV.", "The mean index rises by 0.2109 from 656 to 486 nm, for an Abbe number of 8.6, which doesn't count, since the crystal absorbs at or near those wavelengths.", "Sunlight (AM1.5G) offers 7.4 mA/cm² above the band gap of 2.41 eV, of which a film 500 nm thick on a mirror, with no reflection at its front, absorbs 3.9. With only the radiative loss of a perfect absorber with that gap, a film's efficiency would be 7.4%.", "Spin–orbit coupling, which is left out, narrows the least direct gap by 0.17 eV, and may move the onsets by as much."]}, "run_times": {"this_property": ["HSE06 single point with band energies (4 atoms, 64 k-points, bands at 2 k-points): 18 s on 16 vCPUs (Intel Xeon).", "r²SCAN+rVV10 single point with independent-particle optics, 2 runs (4 atoms, 108 k-points): 23 s (1 k-point for the optics, 21 empty bands) and 4.2 min (36 empty bands, k·p interpolation between the k-points) on 4 vCPUs (Intel Xeon).", "Together these used 23 vCPU-minutes."]}}